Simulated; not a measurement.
{"formula": "ZrSe2", "space_group": "P-3m1", "property": "phonon-limited carrier mobility", "of": {"carriers": "electrons"}, "method": {"name": "Iterated Boltzmann equation with all phonons and electron–phonon matrix elements in PBEsol at the structure given, dipoles and quadrupoles included, on bands that our own script fitted to HSE06's, without spin–orbit coupling", "program": "ABINIT 10.8.3, and our DFT code for HSE06's bands", "known_error": "It leaves out defects, dopants and two-phonon scattering, and in our tests on ten mobilities it gave 0.7 to 3.2 times the measured value, and typically 1.7 times. None of those ten was across layers, where GaSe's electrons got 5 to 6.5 times their measured mobility."}, "notes": ["The conductivity mass is the harmonic mean over three axes.", "Values without an axis are means over directions.", "The phonon that bends the layers is hard to interpolate, and our own script may have corrected it, which moved that phonon by 15 to 27% in two tests.", "The acoustic phonons' share is that of the resistivity's mean over directions, on the coarser mesh of wavevectors."], "caution": "Some of these results are doubtful; see the notes after them.", "structure": {"cell": {"a": 3.788, "c": 6.183}, "sites": [["Zr", "1a", 0, 0, 0], ["Se", "2d", "1/3", "2/3", 0.2537]], "relaxed_in": "r²SCAN+rVV10", "starting_structure": "a calculated one from the Materials Project"}, "values": {"drift_mobility_300K_cm2_per_V_s": 49, "drift_mobility_by_axis_300K_cm2_per_V_s": {"a": 62, "c": 23}, "weighted_mobility_300K_cm2_per_V_s": 100, "diffusion_coefficient_300K_cm2_per_s": 1.3, "momentum_relaxation_time_300K_fs": 15, "acoustic_branches_share_of_resistance_to_nearest_5_percent": 5, "conductivity_mass_300K_in_electron_masses": 0.55, "conductivity_mass_by_axis_300K_in_electron_masses": {"a": 0.41, "c": 1.5}, "density_of_states_mass_of_all_valleys_300K_in_electron_masses": 1.6, "effective_density_of_states_300K_1e19_per_cm3": 5.1, "modelled_seebeck_coefficient_at_1e18_per_cm3_300K_microvolt_per_K": -510, "modelled_highest_power_factor_300K_microwatt_per_cm_K2": 12, "electronic_permittivity": 11.8, "static_permittivity": 64.4, "highest_phonon_energy_meV": 31}, "ground_state": {"method": "r²SCAN+rVV10", "program": "our DFT code", "energy_above_hull_meV_per_atom": 0, "magnetic_order": "none"}, "notes_on_the_results": {"notes": ["The power factor isn't converged with the carriers' mesh of wavevectors.", "The electrons lie in three valleys at L.", "The permittivities are PBEsol's, with its gap widened by 0.73 eV, as much as HSE06 widens it between PBEsol's edges. 1/ε∞ − 1/ε₀, together with the polar phonons' energy, sets how strongly those of long wavelength scatter. At shorter wavelengths the scattering keeps more of PBEsol's own screening.", "The Seebeck coefficient and the power factor are from a model with these carriers alone, in which the conductivity is a power of the energy, fitted to the Boltzmann equation's solution. The power factor is the highest within the doping that the model covers, at about 6 × 10¹⁹ per cm³. The model leaves out scattering by dopants, screening by their carriers, and phonon drag. In our tests on 19 samples of seven crystals, within the doping that it covers, it gave 0.3 to 1.4 times the measured Seebeck coefficients, and typically 0.8 times. It gave 1.2 to 6 times four measured power factors. With a third as many wavevectors the power factor is 39% higher, so it isn't converged. On that mesh the mobility changes the other way, so the difference comes from the model's fitted exponent or the density-of-states mass.", "With PBEsol's own bands (conductivity mass 0.53 mₑ) and electronic permittivity (15.2), the mobility would be about 1.3 times as high. With a third as many wavevectors for the carriers, the mobility is 10% lower, so a finer mesh would probably raise it further. That is for the mean. The coarser mesh gives 53 in the basal plane and 28 along c.", "So large a static permittivity rests on soft harmonic phonons, in a functional that didn't relax the structure, and may be far off. Seven such crystals got 0.5 to 4.7 times their measured values, and typically 1.2 times.", "The remaining notes are on the crystal's structure and ground state.", "At its size, the gap in r²SCAN+rVV10 is typically 20 to 40% too narrow, by our tests, and can be under half the real one."]}, "run_times": {"this_property": ["ABINIT, PBEsol search for band valleys with its ground state (3 atoms): 40 s on 32 vCPUs (AMD EPYC).", "ABINIT, PBEsol DFPT electron–phonon coupling with its ground state and iterative Boltzmann mobilities (3 atoms, 48-point q-mesh, k-meshes up to 50×50×12 near the band edge): 9.3 min on 60 vCPUs (AMD EPYC)."]}}